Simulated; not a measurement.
{"formula": "Sc3SiC", "space_group": "P4/mbm", "property": "orbital make-up of the electronic states", "method": {"name": "r²SCAN, with Löwdin's projections of the states", "program": "our DFT code", "known_error": "In our tests on 61 crystals, our DFT code and VASP agreed within 0.05 eV on a centre and 1 point on a share nine times in ten, but another choice of orbitals often changes a share by 10 to 60% of itself, and typically moves a centre by 0.1 eV, or by 0.3 for an early metal's d and 0.7 for a metal's p."}, "notes": ["Our DFT code projects the states on free atoms' orbitals, made orthogonal by Löwdin's method, and our own script averages over energy, so counts and shares are approximate.", "A shell's centre is the mean energy of the middle 80% of its filled states, over all its element's atoms, and its marks are the means around their 10% and 90% points. Its count includes its share of the bonds, so a formally empty shell has one too.", "Energies are from the Fermi level, and states are counted down to −17 eV. A shell may have gaps between its marks, so its centre is a mean and needn't be a level. Weight in a distant band can pull a mark far out, and the centre too.", "Densities of states are of both spins, and are converged to about 5%, except beside narrow peaks and in dips. Those at the Fermi level are averaged over about 0.1 eV, so beside a steep edge they take in its tail.", "The rest of the states lies in shells that aren't named, such as most elements' outer s, or in no orbital, as between the atoms. Most metals' empty p shells aren't projected on, so their neighbours' counts and shares take in part of that weight.", "The d shell of Sc is wide enough to take in part of the neighbours' states, so its weight in the filled states and at the Fermi level can be too high."], "structure": {"cell": {"a": 6.243, "c": 4.43}, "sites": [["Sc", "2a", 0, 0, 0], ["Sc", "4h", 0.2306, 0.7306, 0.5], ["Si", "2d", 0, 0.5, 0], ["C", "2b", 0, 0, 0.5]], "relaxed_in": "r²SCAN", "starting_structure": "a calculated one from the Alexandria database"}, "values": {"filled_shells": {"Sc 3d": {"electrons_per_atom": 1.8, "centre_eV": -2.59, "lower_mark_eV": null, "upper_mark_eV": -0.4}, "Si 3p": {"electrons_per_atom": 3.4, "centre_eV": -2.7, "lower_mark_eV": -4.3, "upper_mark_eV": -1.9}, "C 2p": {"electrons_per_atom": 3.5, "centre_eV": -3.04, "lower_mark_eV": -4.4, "upper_mark_eV": -2.1}}, "states_at_the_fermi_level_per_eV_per_atom": 0.5, "mean_states_per_eV_per_atom_in_ranges_from_the_fermi_level": {"−1.5 to 0 eV": 0.18, "−0.3 to 0 eV": 0.39, "0 to 0.3 eV": 0.58, "0 to 1.5 eV": 0.89}, "shares_at_the_fermi_level_percent": {"Sc 3d": 92, "C 2p": 1, "Si 3p": 1, "the rest": 6}, "states_at_the_fermi_level_per_eV_per_atom_of_its_element": {"Sc 3d": 0.76, "Si 3p": 0.013, "C 2p": 0.028}}, "ground_state": {"method": "r²SCAN", "program": "our DFT code", "energy_above_hull_meV_per_atom": 0, "magnetic_order": "none"}, "notes_on_the_results": {"notes": ["Part of Sc 3d lies far down, among the s bands, which pull its lower mark down to −7.0 eV, so that isn't given as a value.", "Within 1.5 eV of the Fermi level the density of states, per eV and atom and averaged over about 0.1 eV, is highest (1.69) at +1.45 eV. Within 1.5 eV of the Fermi level it is lowest (0.032) at −1.00 eV."]}, "run_times": {"this_property": ["Our DFT code, r²SCAN single point with density of states (10 atoms, 288 k-points, 1,815-point k-mesh for the density of states): 13 s on 16 vCPUs (AMD EPYC)."]}}